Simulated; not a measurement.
{"reaction": "InCl2(NiPr2) → InCl2(NHiPr) + propene", "what": "Loss of an alkene from NiPr2 in dichloro(diisopropylamido)indium, in the gas", "ligands": {"NiPr2": "diisopropylamido", "NHiPr": "isopropylamido"}, "about": "Each species is calculated as one uncharged molecule in vacuum, in its lowest form found, whatever its form in a real solid, liquid or vapour. Molecules are chosen to fill series, and some have never been made.", "series": ["Loss of an alkene from NiPr2 in MCl2(NiPr2), in the gas", "Loss of an alkene from X in InCl2X, in the gas", "Loss of an alkene from NiPr2 in In(NiPr2)Z2, in the gas"], "method": {"program": "The DFT code, in Gaussian basis sets, with all electrons and scalar relativity (X2C).", "structures": "Shapes, conformers and spins were searched with the learned potential OrbMol-v2. The lowest few of each spin were then relaxed in PBE0-D3(BJ), which also gave the harmonic vibrations. That used x2c-TZVPPall on C and H, and the energies' basis on other atoms.", "energies": "Single points on those structures, each with a search for lower electronic states, in x2c-TZVPPall (quadruple zeta from K on) with added diffuse functions, and with no counterpoise correction. Open shells are unrestricted, and so is a singlet where that lowers it. Each species has the spin that is lowest in ωB97M-V, which is the main method. ωB97M(2) is a double hybrid.", "CCSD(T)": "On restricted Hartree–Fock orbitals, in x2c-TZVPPall, plus MP2's change on going to x2c-QZVPPall with added diffuse functions. Hf to Hg instead have cc-pwCVTZ-PP and cc-pwCVQZ-PP, with core potentials. The valence is correlated, with any shells just under it, and the rest is frozen. It isn't extrapolated to a complete basis.", "thermal_terms": "An ideal gas at 1 bar, of rigid rotors with PBE0-D3(BJ)'s unscaled harmonic vibrations. The entropy of modes under about 100 cm⁻¹ is damped by Grimme's formula. Only one conformer counts, so entropies and free energies of floppy molecules are rough. All the methods share these terms, and the spin–orbit shift.", "charges_and_bond_orders": "Intrinsic charges and spin populations come from the DFT code's own form of intrinsic atomic orbitals, and bond orders are Wiberg–Mayer indices in similar orbitals.", "spin_orbit_coupling": "Its shift is that of self-consistent two-component PBE0, in a triple-zeta basis with spin–orbit core potentials on heavy atoms. A light degenerate radical has its first-order lowering instead, and a free F, Cl or Br atom has its hydride's shift plus that lowering (an atom's from the DFT code's built-in PBE atom)."}, "check_against_measurements": "This kind of step is unchecked, as the check had no such case. On 16 measured enthalpies of reductive elimination (of H2, CH4, SiH4 or a halogen, mostly from groups 13 and 14), ωB97M-V is off by a mean of 11 kJ/mol (3.7%), and passes the marks that were set beforehand.", "check_of_the_search": "Of 139 random reactions that were searched again, with 2.5 times the effort and other random starts, 0 of 263 species and 2 of 32 saddles came out over 4 kJ/mol lower. The largest fall in a barrier was 41 kJ/mol (13%). The reaction enthalpies moved by a mean of 0.1 kJ/mol (0.04%). That leaves out 1 whose repeat hadn't ended.", "products_less_reactants": {"enthalpy_at_298_K_kJ_per_mol": {"ωB97M-V": 71.2, "PBE0-D3(BJ)": 79.0, "r²SCAN-D4": 70.7, "ωB97M(2)": 74.4, "CCSD(T)": 70.6}, "agreement": "The 5 values agree on its sign. They span 8 kJ/mol, or 12% of ωB97M-V's.", "its_parts_kJ_per_mol": {"ωB97M-V electronic energy": 80.9, "spin–orbit shift": 0.0, "PBE0-D3(BJ) zero-point energy": -11.8, "heating to 298 K": 2.2}, "PBE0-D3(BJ)_entropy_at_298_K_J_per_mol_K": 190, "ωB97M-V_Gibbs_energy_at_1_bar_kJ_per_mol": {"298 K": 15, "500 K": -25, "700 K": -64}, "D3(BJ)_dispersion's_part_of_PBE0's_value_kJ_per_mol": 20.9}, "barrier": {"path": "One step, in the reactant's spin, in which a hydrogen moves from the alkyl group's second carbon to the ligand's donor atom, whose bond to that group breaks. No other mechanism was searched, and one may be faster.", "search": "It's the lowest found in 32 tries with the learned potential OrbMol-v2, refined in PBE0-D3(BJ). Only the potential's own saddle, which lies close by, was followed downhill to both sides.", "check_against_measurements": "This kind of step is unchecked, as the check had no such case. A check on 9 measured activation energies (of β-hydride elimination from alkyls of B, Al and Ga, and of the decay of SiH4, Si2H6 and GeH4) missed its marks, as only 5 gave a saddle in PBE0. With ωB97M-V added for such saddles, 9 of the same cases give one, and ωB97M-V is off by a mean of 10 kJ/mol (6.3%), and most on Si2H6, whose saddle lies under its products. Its changes between like molecules are 83% off, and too few are clear for a verdict.", "from_the_separate_reactants_to_the_saddle_without_tunnelling": {"enthalpy_at_298_K_kJ_per_mol": {"ωB97M-V": 274.5, "PBE0-D3(BJ)": 249.1, "r²SCAN-D4": 231.2, "ωB97M(2)": 271.7, "CCSD(T)": 264.2}, "agreement": "The 5 values agree on its sign. They span 43 kJ/mol, or 16% of ωB97M-V's.", "its_parts_kJ_per_mol": {"ωB97M-V electronic energy": 291.7, "spin–orbit shift": 0.1, "PBE0-D3(BJ) zero-point energy": -17.3, "heating to 298 K": 0.1}, "PBE0-D3(BJ)_entropy_at_298_K_J_per_mol_K": 0, "ωB97M-V_Gibbs_energy_at_1_bar_kJ_per_mol": {"298 K": 275, "500 K": 275, "700 K": 275}, "D3(BJ)_dispersion's_part_of_PBE0's_value_kJ_per_mol": -1.0}, "saddle_in_PBE0-D3(BJ)": {"imaginary_wavenumber_cm⁻¹": 1294, "breaking": [{"bond": "C–H", "length_Å": 1.65, "order": 0.3}, {"bond": "N–C", "length_Å": 1.56, "order": 0.86}], "forming": [{"bond": "N–H", "length_Å": 1.166, "order": 0.56}], "moving_hydrogen's_intrinsic_charge_e": 0.28, "centre's_intrinsic_charge_e": 0.92, "atoms_Å": "In 0.000 0.000 0.000; Cl 1.724 0.848 -1.311; Cl -0.657 1.337 1.808; C -2.738 -2.081 -2.384; C -2.653 -1.272 -1.144; C -2.775 0.221 -1.356; N -1.170 -1.609 -0.797; C -1.027 -2.857 -0.004; C -1.437 -2.701 1.447; C 0.390 -3.376 -0.143; H -3.025 -1.553 -3.289; H -1.163 -1.966 -1.907; H -3.170 -3.073 -2.298; H -3.271 -1.596 -0.305; H -2.585 0.800 -0.446; H -2.096 0.549 -2.150; H -3.786 0.468 -1.681; H -1.699 -3.577 -0.484; H -2.435 -2.273 1.551; H -0.742 -2.055 1.993; H -1.437 -3.676 1.939; H 1.113 -2.691 0.318; H 0.665 -3.498 -1.191; H 0.494 -4.339 0.359"}}, "rates": {"method": "Transition-state theory for this one path, with no tunnelling or recrossing. It's capped where the step or its reverse would outrun the collisions of hard spheres 5 Å across. It's the forward rate alone, in the high-pressure limit, so a small molecule at a reactor's pressure can be far slower, and a surface far faster. The rates aren't checked against measurements, and an error of 10 kJ/mol changes one 8-fold at 300 °C. The methods share their entropies, whose error can be tenfold too, and isn't in the spread.", "200 °C": {"log10_of_the_rate_per_s": {"ωB97M-V": -17.3, "PBE0-D3(BJ)": -14.5, "r²SCAN-D4": -12.6, "ωB97M(2)": -17.0, "CCSD(T)": -16.2}, "spread_across_methods_in_powers_of_ten": 4.8, "in_ωB97M-V": {"set_by": "the saddle", "ΔH_kJ_per_mol": 275, "log10_of_the_prefactor_of_exp(−ΔH/RT)_per_s": 13.0}}, "300 °C": {"log10_of_the_rate_per_s": {"ωB97M-V": -12.0, "PBE0-D3(BJ)": -9.7, "r²SCAN-D4": -8.0, "ωB97M(2)": -11.7, "CCSD(T)": -11.0}, "spread_across_methods_in_powers_of_ten": 3.9, "in_ωB97M-V": {"set_by": "the saddle", "ΔH_kJ_per_mol": 275, "log10_of_the_prefactor_of_exp(−ΔH/RT)_per_s": 13.1}}, "400 °C": {"log10_of_the_rate_per_s": {"ωB97M-V": -8.2, "PBE0-D3(BJ)": -6.2, "r²SCAN-D4": -4.8, "ωB97M(2)": -8.0, "CCSD(T)": -7.4}, "spread_across_methods_in_powers_of_ten": 3.4, "in_ωB97M-V": {"set_by": "the saddle", "ΔH_kJ_per_mol": 275, "log10_of_the_prefactor_of_exp(−ΔH/RT)_per_s": 13.1}}}, "species": [{"species": "InCl2(NiPr2)", "name": "dichloro(diisopropylamido)indium", "formula": "C6H14Cl2InN", "spin": "singlet", "starts_relaxed": {"by the learned potential": 32, "by DFT, until clearly higher": 3}, "in_PBE0-D3(BJ)": {"bonds_to_the_centre": [{"ligand": "Cl", "count": 2, "distances_Å": {"In–Cl": 2.319}, "bond_order": 0.89, "relaxed_force_constant_N_per_m": 206, "ligand's_intrinsic_charge_e": -0.37}, {"ligand": "NiPr2", "count": 1, "distances_Å": {"In–N": 2.004}, "bond_order": 0.94, "relaxed_force_constant_N_per_m": 262, "ligand's_intrinsic_charge_e": -0.23}], "angles_degrees": {"Cl–In–Cl": [111], "Cl–In–N": [121, 128]}, "centre's_charge_e": {"intrinsic": 0.98, "Bader": 1.59}, "dipole_moment_D": 4.14, "highest_filled_level_eV": -6.61, "orbital_gap_eV": 4.81, "zero_point_energy_kJ_per_mol": 515.9, "entropy_at_298_K_J_per_mol_K": 513, "strongest_harmonic_infrared_bands_[cm⁻¹,km/mol]": [[365, 70], [1200, 50], [1224, 82], [3121, 87], [3132, 64]], "atoms_Å": "In 0.000 0.000 0.000; Cl 1.134 1.026 -1.744; Cl 0.172 1.267 1.942; C -0.132 -3.484 -1.458; C -1.250 -2.468 -1.260; C -1.405 -1.585 -2.482; N -1.096 -1.677 -0.046; C -1.397 -2.360 1.212; C -0.166 -2.619 2.071; C -2.464 -1.610 1.997; H -0.318 -4.109 -2.335; H -0.034 -4.141 -0.593; H 0.822 -2.969 -1.604; H -2.192 -3.022 -1.138; H -1.624 -2.189 -3.363; H -2.219 -0.871 -2.345; H -0.487 -1.030 -2.697; H -1.812 -3.335 0.928; H -0.420 -3.204 2.957; H 0.264 -1.676 2.423; H 0.598 -3.159 1.509; H -2.737 -2.152 2.905; H -3.359 -1.471 1.390; H -2.097 -0.625 2.298"}}, {"species": "InCl2(NHiPr)", "name": "dichloro(isopropylamido)indium", "formula": "C3H8Cl2InN", "spin": "singlet", "starts_relaxed": {"by the learned potential": 32, "by DFT, until clearly higher": 3}, "in_PBE0-D3(BJ)": {"bonds_to_the_centre": [{"ligand": "Cl", "count": 2, "distances_Å": {"In–Cl": 2.313}, "bond_order": 0.89, "relaxed_force_constant_N_per_m": 210, "ligand's_intrinsic_charge_e": -0.37}, {"ligand": "NHiPr", "count": 1, "distances_Å": {"In–N": 2.005}, "bond_order": 0.95, "relaxed_force_constant_N_per_m": 252, "ligand's_intrinsic_charge_e": -0.27}], "angles_degrees": {"Cl–In–Cl": [115], "Cl–In–N": [117, 128]}, "centre's_charge_e": {"intrinsic": 1.01, "Bader": 1.6}, "dipole_moment_D": 3.66, "highest_filled_level_eV": -7.29, "orbital_gap_eV": 5.32, "zero_point_energy_kJ_per_mol": 294.7, "entropy_at_298_K_J_per_mol_K": 438, "strongest_harmonic_infrared_bands_[cm⁻¹,km/mol]": [[373, 72], [461, 62], [1208, 56], [1302, 41], [3119, 54]], "atoms_Å": "In 0.000 0.000 0.000; Cl 0.681 -0.540 2.144; Cl -2.023 1.125 -0.130; C 3.195 -0.920 -0.831; C 2.130 -1.158 -1.884; C 1.681 -2.612 -1.897; N 1.033 -0.216 -1.704; H 3.538 0.114 -0.854; H 2.808 -1.132 0.171; H 4.052 -1.575 -0.992; H 2.569 -0.929 -2.864; H 2.513 -3.286 -2.116; H 0.904 -2.777 -2.646; H 1.275 -2.889 -0.918; H 0.425 -0.181 -2.512"}}, {"species": "propene", "name": "propene", "formula": "C3H6", "smiles": "C=CC", "spin": "singlet"}], "run_times": ["search over shapes, conformers and spins, with the learned potential OrbMol-v2, 3 runs (9 to 24 atoms): 18 to 229 s each on 4 vCPUs (AMD EPYC).", "PBE0-D3(BJ) relaxations and vibrations, in the DFT code (24 atoms): 454 s on 16 vCPUs (AMD EPYC).", "single points in four functionals, with PBE0's charges and bond orders, in the DFT code, 2 runs (24 atoms): 155 to 216 s each on 16 vCPUs (AMD EPYC).", "PBE0-D3(BJ) relaxations and vibrations, in the DFT code (15 atoms): 273 s on 8 vCPUs (AMD EPYC).", "single points in four functionals, with PBE0's charges and bond orders, in the DFT code (15 atoms): 95 s on 8 vCPUs (AMD EPYC).", "PBE0-D3(BJ) relaxations and vibrations, in the DFT code (9 atoms): 12 s on 4 vCPUs (AMD EPYC).", "single points in four functionals, with PBE0's charges and bond orders, in the DFT code (9 atoms): 27 s on 4 vCPUs (AMD EPYC).", "PBE0 single points without and with spin–orbit coupling, in the DFT code, 2 runs (24 atoms): 48 to 54 s each on 8 vCPUs (AMD EPYC, Intel Xeon).", "CCSD(T) in a triple-zeta basis, and MP2 in a quadruple-zeta one, in the DFT code, 2 runs (24 atoms): 32 to 35 s each on one H200.", "PBE0 single points without and with spin–orbit coupling, in the DFT code, 2 runs (9 to 15 atoms): 4 to 26 s each on 4 vCPUs (AMD EPYC).", "CCSD(T) in a triple-zeta basis, and MP2 in a quadruple-zeta one, in the DFT code (15 atoms): 289 s on 16 vCPUs (AMD EPYC).", "CCSD(T) in a triple-zeta basis, and MP2 in a quadruple-zeta one, in the DFT code (9 atoms): 7 s on 8 vCPUs (AMD EPYC).", "search for the saddle point, with the learned potential OrbMol-v2 (24 atoms): 844 s on 4 vCPUs (AMD EPYC).", "PBE0-D3(BJ) saddle search and vibrations, in the DFT code (24 atoms): 179 s on 16 vCPUs (AMD EPYC)."]}